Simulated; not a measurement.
{"what": "The least recoil energy that knocks Si off a surface, as in sputtering and in the ion step of plasma atomic layer etching", "surface": "bare α-quartz SiO₂(0001), closed by siloxane bridges", "kick": "It's given to the Si atom, along the outward normal.", "series": "Other records change the material, its ending, the modifier, its coverage, the kicked atoms or the angle.", "method": "Born–Oppenheimer molecular dynamics in plane-wave PAW DFT, with r²SCAN in VASP, a cutoff of 400 eV and no dipole correction. It has Γ alone, Gaussian smearing of 0.08 eV, whose free energy it follows, and the PAW files H, O and Si.", "search": "The kicked atoms are given one common velocity, and the rest start still, at 0 K. Velocity Verlet moves them on VASP's forces, with no thermostat and a time step that keeps each move under about 0.1 Å. As bonds stretch, the electrons are solved again from spin-polarised starts, and a lower state is taken. A trial near the threshold then goes back to about where that state became the lower. The energy that it still gains is added to the outward motion of the kicked atoms and their ligands. A trial ends once the leading atom has turned back, or has come clear, with whatever it carries, by 2.5 Å more than the covalent radii's sum and at least 4 Å, or by 0.8 Å less once it's over the whole slab and pulled by under 0.2 eV/Å. One that does neither in 1.6 ps or 700 steps, or that nears the slab's next image, counts as not leaving. One that is clear counts as leaving if it has energy to spare. That is its kinetic energy along the normal, less the binding that remains and the numerical drift of the total energy, of which a hot molecule, or one with atoms that weren't kicked, is charged only its rise's share. The binding comes from the slab and the fragment calculated apart, each neutral and as it stands. Kicks are tried until one that takes it off and one that doesn't lie within 6%. That assumes that a stronger kick never does less, which can fail where the atom runs into others or can take them with it. Where that seemed likely, a weaker kick was tried too.", "limits": "This is one site and one direction, and counts only the first flight. What leaves is taken to be neutral, and the electrons stay in their lowest state that was found. Their total spin is free to change, which a real flight may be too quick for, and would then cost more. There are no vibrations, which would spread the threshold, and no spin–orbit coupling, which would lower it for a heavy open-shell atom. It isn't the ion energy at which sputtering begins, since an ion passes on only part of its energy, and that has to be turned outwards.", "check_against_measurements": "Three thresholds in r²SCAN were checked against electron-beam damage. A threshold's largest part is the energy to free an atom, which was checked by 24 elements' cohesive energies, without zero-point or spin–orbit terms. In r²SCAN those are a mean of 0.36 eV (6%) off, and the differences between elements 0.51 eV (25%), of which 94% have the right sign. The three thresholds meet the marks that were set beforehand, and those differences miss theirs, of 20%. Neither check has a surface of this sort, so it's unchecked.", "slab": "H₁₄O₇₇Si₃₅, over 144 Å². The slab was cut from the bulk crystal, with five planes of Si. Its lowest layers are held at the bulk's places, and their cut bonds are capped with OH. Its top was annealed with the learned potential PET-MAD-S 1.6, and r²SCAN+rVV10 then chose among several forms. Its highest filled level lies at its back. Its lattice is r²SCAN+rVV10's, from our DFT code. Its free atoms were relaxed in r²SCAN in VASP, to a largest force of 0.02 eV/Å.", "threshold_in_r²SCAN": {"eV": 25.6, "between_eV": [24.94, 26.31], "found": "as the middle of those two kicks, to within 2.7%", "the_Si_leaves_just_above_it_as": "Si", "ratio_to_the_frozen_removal_energy": 1.23}, "the_kicked_atoms": {"about": "In r²SCAN, before the kick. Bonds are judged by distance, up to 1.25 times the covalent radii's sum, but none is counted between a compound's cations, and only one for an H on a non-metal. Bader's charges scatter by about 0.1 e between like atoms.", "kicked_mass_Da": 28.1, "depth_of_the_Si_under_the_highest_atom_Å": 0.63, "bonds_to_the_rest_Å": {"Si–O": [1.6, 1.61, 1.61, 1.62]}, "Bader_charges_e": {"the_kicked_Si": 3.22, "mean_of_the_atoms_that_hold_it": {"O": -1.61}}, "the_slab's_gap_on_these_k_points_eV": 6.59}, "frozen_removal_energy": {"about": "The energy to take the kicked atoms far away with every atom frozen, theirs and the slab's, as single points on the r²SCAN structure. The slab and the free atoms are each neutral, and each the lowest that a few starting spins led to. The other methods start from r²SCAN's electronic states, and only rVV10 has long-range dispersion. Nothing relaxes, so it's more than a desorption energy.", "eV": {"r²SCAN": 20.8, "r²SCAN+rVV10": 20.95, "PBEsol": 21.22, "RPBE": 19.32, "HSE06": 20.78}, "the_methods": "agree that it costs energy", "spread_eV": 1.9, "spread_%_of_r²SCAN's": 9.1, "moments_in_r²SCAN_μB": {"free Si": 2, "the slab that is left": 4.0}}, "trials_in_r²SCAN": [{"kick_eV": 24.94, "outcome": "the Si turned back", "after_fs": 111, "steps_calculated": 66, "highest_rise_Å": 4.52, "gained_by_changes_of_spin_state_eV": 0.03, "drift_of_the_total_energy_%_of_the_kick": -0.1}, {"kick_eV": 26.31, "outcome": "Si leaves", "after_fs": 89, "steps_calculated": 73, "highest_rise_Å": 5.68, "kinetic_energy_along_the_normal_eV": 1.72, "binding_that_remains_eV": 0.71, "spare_eV": 0.77, "gained_by_changes_of_spin_state_eV": 0.04, "drift_of_the_total_energy_%_of_the_kick": 0.9}, {"kick_eV": 29.42, "outcome": "Si leaves", "after_fs": 63, "steps_calculated": 62, "highest_rise_Å": 5.54, "kinetic_energy_along_the_normal_eV": 5.6, "binding_that_remains_eV": 0.69, "spare_eV": 4.76, "gained_by_changes_of_spin_state_eV": 0.32, "drift_of_the_total_energy_%_of_the_kick": 0.5}], "the_slowest_flight_that_left": {"about": "In r²SCAN, after the kick of 26.31 eV. The rise, the kinetic energy and the pull are along the normal, for the centre of mass of the kicked atoms with any ligands that hung on them, less any that have broken away. Their moment is that within the PAW spheres, which hold only part of it.", "columns": ["fs", "rise_Å", "kinetic_energy_eV", "the_cell's_potential_energy_eV", "pull_back_eV_per_Å", "moment_μB"], "rows": [[4.09, 0.54, 23.31, 2.95, 7.17, 0.0], [8.5, 1.07, 20.41, 5.46, 2.77, 0.19], [12.36, 1.52, 18.29, 7.53, 7.53, 0.29], [17.46, 2.05, 13.69, 11.51, 6.78, 0.02], [23.36, 2.59, 10.01, 14.53, 7.16, 0.02], [29.18, 3.03, 6.94, 17.0, 6.42, 0.07], [37.79, 3.56, 4.49, 18.9, 3.06, 0.29], [48.19, 4.09, 3.23, 20.35, 1.92, 0.35], [58.22, 4.53, 2.48, 21.25, 1.43, 0.38], [71.94, 5.06, 1.98, 22.04, 0.6, 0.47], [84.36, 5.5, 1.78, 22.69, 0.35, 0.48]], "hardest_pull_eV_per_Å": 9.25, "at_a_rise_of_Å": 1.79, "as_Si_comes_clear": {"angle_from_the_normal_deg": 7, "kinetic_energy_of_its_sideways_motion_eV": 0.02, "kinetic_energy_of_the_slab_eV": 2.02, "largest_move_of_an_atom_of_the_slab_Å": 1.22}}, "least_energy_of_a_particle_that_could_give_the_kick": {"about": "By the kinematics of one elastic head-on collision, from the r²SCAN threshold. They hold only for one direct hit from behind the atom, as by an electron that has crossed a thin foil, and aren't thresholds for a plasma's ions.", "an_ion_eV": {"He": 58.7, "Ne": 26.3, "Ar": 26.4, "Kr": 34.1, "Xe": 44.1}, "an_electron_keV": 261.0}, "tests_of_the_method": {"The frozen removal energy in r²SCAN on a shifted 2×2 mesh": {"eV": 20.8, "difference_eV": 0.0, "difference_%": 0.0}}, "structure": {"about": "In Å, with atoms counted from 0.", "cell": [[12.878, 0.0, 0.0], [-6.439, 11.153, 0.0], [0.0, 0.0, 21.9]], "symbols": ["Si", "Si", "Si", "Si", "Si", "Si", "Si", "O", "O", "O", "O", "O", "O", "O", "O", "O", "O", "O", "O", "O", "O", "Si", "Si", "Si", "Si", "Si", "Si", "Si", "O", "O", "O", "O", "O", "O", "O", "O", "O", "O", "O", "O", "O", "O", "Si", "Si", "Si", "Si", "Si", "Si", "Si", "O", "O", "O", "O", "O", "O", "O", "O", "O", "O", "O", "O", "O", "O", "Si", "Si", "Si", "Si", "Si", "Si", "Si", "O", "O", "O", "O", "O", "O", "O", "O", "O", "O", "O", "O", "O", "O", "Si", "Si", "Si", "Si", "Si", "Si", "Si", "O", "O", "O", "O", "O", "O", "O", "O", "O", "O", "O", "O", "O", "O", "H", "H", "H", "H", "H", "H", "H", "H", "H", "H", "H", "H", "H", "H", "O", "O", "O", "O", "O", "O", "O"], "positions": [[-0.493, 2.562, 3.098], [-1.413, 7.342, 3.098], [4.106, 0.968, 3.098], [3.186, 5.748, 3.098], [2.267, 10.528, 3.098], [7.786, 4.155, 3.098], [6.866, 8.935, 3.098], [0.478, 3.7, 3.697], [-0.442, 8.48, 3.697], [5.077, 2.107, 3.697], [4.157, 6.887, 3.697], [9.677, 0.514, 3.697], [8.757, 5.293, 3.697], [-5.042, 10.073, 3.697], [-2.709, 11.097, 4.291], [2.81, 4.724, 4.291], [1.891, 9.504, 4.291], [7.41, 3.131, 4.291], [6.49, 7.911, 4.291], [-0.869, 1.538, 4.291], [-1.789, 6.317, 4.291], [-3.974, 10.299, 4.89], [1.545, 3.926, 4.89], [0.625, 8.706, 4.89], [6.144, 2.333, 4.89], [5.224, 7.113, 4.89], [10.744, 0.739, 4.89], [-3.054, 5.519, 4.89], [1.939, 2.488, 5.489], [1.022, 7.268, 5.488], [6.539, 0.893, 5.484], [5.62, 5.674, 5.488], [4.704, 10.455, 5.489], [10.223, 4.082, 5.488], [-3.578, 8.86, 5.488], [-4.566, 11.149, 6.125], [0.95, 4.778, 6.123], [0.03, 9.556, 6.124], [5.55, 3.182, 6.125], [4.632, 7.964, 6.124], [10.15, 1.59, 6.124], [-3.649, 6.369, 6.124], [1.859, 1.482, 6.74], [0.939, 6.263, 6.739], [0.017, 11.042, 6.737], [5.539, 4.668, 6.739], [4.621, 9.45, 6.739], [10.142, 3.076, 6.739], [-3.66, 7.855, 6.739], [0.554, 1.579, 7.702], [-0.367, 6.361, 7.701], [-1.29, 11.141, 7.697], [4.232, 4.768, 7.699], [3.314, 9.55, 7.699], [8.835, 3.175, 7.699], [7.912, 7.953, 7.7], [3.1, 1.829, 7.72], [2.18, 6.608, 7.721], [7.697, 0.237, 7.717], [6.78, 5.011, 7.72], [5.861, 9.795, 7.722], [-1.495, 3.42, 7.72], [-2.42, 8.199, 7.72], [-1.366, 3.505, 9.336], [-2.29, 8.285, 9.336], [3.231, 1.913, 9.336], [2.311, 6.692, 9.336], [7.829, 0.319, 9.333], [6.911, 5.096, 9.336], [5.99, 9.878, 9.338], [-0.338, 4.664, 9.74], [-1.261, 9.444, 9.738], [4.262, 3.069, 9.738], [3.339, 7.85, 9.739], [8.861, 1.475, 9.736], [7.94, 6.255, 9.739], [-5.859, 11.035, 9.743], [1.778, 2.194, 9.968], [0.858, 6.974, 9.967], [6.375, 0.603, 9.963], [5.458, 5.378, 9.967], [4.536, 10.16, 9.968], [10.058, 3.787, 9.965], [-3.743, 8.566, 9.967], [0.508, 1.434, 9.328], [-0.413, 6.216, 9.327], [-1.335, 10.996, 9.324], [4.187, 4.621, 9.326], [3.266, 9.402, 9.326], [8.788, 3.027, 9.325], [7.865, 7.807, 9.327], [0.299, 1.628, 2.0], [-0.621, 6.408, 2.0], [4.898, 0.035, 2.0], [3.978, 4.815, 2.0], [3.058, 9.595, 2.0], [8.578, 3.222, 2.0], [7.658, 8.001, 2.0], [-1.658, 3.46, 2.441], [-2.578, 8.24, 2.441], [2.942, 1.867, 2.441], [2.022, 6.647, 2.441], [7.541, 0.274, 2.441], [6.621, 5.054, 2.441], [5.701, 9.833, 2.441], [0.004, 0.703, 2.009], [-0.916, 5.483, 2.009], [-1.836, 10.263, 2.009], [3.683, 3.89, 2.009], [2.764, 8.669, 2.009], [8.283, 2.296, 2.009], [7.363, 7.076, 2.009], [10.314, 3.192, 2.192], [-3.484, 7.972, 2.192], [2.035, 1.599, 2.192], [1.115, 6.379, 2.192], [6.634, 0.006, 2.192], [5.714, 4.786, 2.192], [4.794, 9.565, 2.192], [-0.836, 2.093, 9.893], [-1.757, 6.873, 9.892], [3.76, 0.499, 9.89], [2.843, 5.279, 9.891], [1.919, 10.058, 9.887], [7.443, 3.683, 9.891], [6.52, 8.464, 9.891]], "held_atoms": [0, 1, 2, 3, 4, 5, 6, 7, 8, 9, 10, 11, 12, 13, 14, 15, 16, 17, 18, 19, 20, 21, 22, 23, 24, 25, 26, 27, 91, 92, 93, 94, 95, 96, 97, 98, 99, 100, 101, 102, 103, 104, 105, 106, 107, 108, 109, 110, 111, 112, 113, 114, 115, 116, 117, 118], "kicked_atoms": [63], "direction_of_the_kick": [0, 0, 1], "moves_of_over_0.2_Å_by_the_end_of_the_trial_at_26.31_eV": {"O 28": [-0.23, 0.05, 0.14], "O 29": [-0.35, 0.03, 0.28], "Si 42": [-0.26, 0.02, 0.09], "Si 43": [-0.2, -0.16, 0.19], "Si 47": [0.28, 0.01, 0.19], "O 49": [-0.13, 0.31, 0.25], "O 50": [0.08, -0.79, 0.46], "O 54": [0.71, 0.44, 0.57], "O 56": [-0.26, -0.07, 0.1], "O 57": [-0.2, 0.05, 0.08], "O 61": [0.32, -0.29, 0.14], "Si 63": [0.36, 0.01, 5.68], "O 70": [-0.23, 0.09, 1.2], "O 73": [-0.21, -0.01, 0.04], "O 74": [0.18, -0.04, 0.09], "O 76": [-0.33, 0.3, 0.15], "O 77": [0.0, 0.25, 0.18], "O 78": [-0.03, -0.33, 0.3], "O 80": [0.12, -0.23, -0.01], "O 82": [0.11, -0.19, 1.09], "Si 84": [-0.14, 0.37, 0.31], "Si 85": [-0.12, -0.32, 0.45], "Si 89": [0.46, 0.05, 0.54], "O 119": [0.1, 0.03, 0.88], "O 124": [0.3, 0.06, 0.21], "O 125": [0.16, 0.25, 0.02]}}, "run_times": ["r²SCAN relaxation in VASP (126 atoms): 450 s on 32 vCPUs (AMD EPYC).", "single point in VASP (r²SCAN), 6 runs (125 to 126 atoms): 179 to 1,122 s each on 32 vCPUs (AMD EPYC).", "single points of a free atom or molecule in VASP, in several spin states (r²SCAN) (1 atoms): 33 s on 16 vCPUs (AMD EPYC).", "a leg of a r²SCAN trajectory in VASP, 10 runs (126 atoms): 1,069 to 5,570 s each on 32 vCPUs (AMD EPYC, Intel Xeon).", "single points in VASP (r²SCAN, r²SCAN+rVV10, PBEsol, RPBE), 2 runs (125 to 126 atoms): 190 to 370 s each on 32 vCPUs (AMD EPYC, Intel Xeon).", "single points of a free atom or molecule in VASP, in several spin states (r²SCAN, r²SCAN+rVV10, PBEsol, RPBE) (1 atoms): 51 s on 16 vCPUs (AMD EPYC).", "r²SCAN single point in VASP, with Bader's charges by critic2 (126 atoms): 130 s on 32 vCPUs (AMD EPYC).", "single points in VASP (r²SCAN, HSE06), 2 runs (125 to 126 atoms): 608 to 1,318 s each on 32 vCPUs (AMD EPYC, Intel Xeon).", "single points of a free atom or molecule in VASP, in several spin states (r²SCAN, HSE06) (1 atoms): 46 s on 16 vCPUs (AMD EPYC)."]}